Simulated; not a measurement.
{"formula": "Pd8Ge2Sb", "space_group": "C2/m", "property": "orbital make-up of the electronic states", "method": {"name": "r²SCAN, with Löwdin's projections of the states", "program": "our DFT code", "known_error": "In our tests on 61 crystals, our DFT code and VASP agreed within 0.05 eV on a centre and 1 point on a share nine times in ten, but another choice of orbitals often changes a share by 10 to 60% of itself, and typically moves a centre by 0.1 eV, or by 0.3 for an early metal's d and 0.7 for a metal's p."}, "notes": ["Our DFT code projects the states on free atoms' orbitals, made orthogonal by Löwdin's method, and our own script averages over energy, so counts and shares are approximate.", "A shell's centre is the mean energy of the middle 80% of its filled states, over all its element's atoms, and its marks are the means around their 10% and 90% points. Its count includes its share of the bonds, so a formally empty shell has one too.", "Energies are from the Fermi level, and states are counted down to −12 eV, or −17 for Ge 4s, Ge 4p, Sb 5s and Sb 5p. A shell may have gaps between its marks, so its centre is a mean and needn't be a level. Weight in a distant band can pull a mark far out, and the centre too.", "Densities of states are of both spins, and are converged to about 5%, except beside narrow peaks and in dips. Those at the Fermi level are averaged over about 0.1 eV, so beside a steep edge they take in its tail.", "The rest of the states lies in shells that aren't named, such as most elements' outer s, or in no orbital, as between the atoms. Most metals' empty p shells aren't projected on, so their neighbours' counts and shares take in part of that weight.", "These states are calculated without spin–orbit coupling, which would split Sb 5p."], "structure": {"cell": {"a": 14.725, "b": 4.035, "c": 6.221, "beta": 110.5}, "sites": [["Pd", "4i", 0.0943, 0, 0.4676], ["Pd", "4i", 0.1741, 0, 0.9516], ["Pd", "4i", 0.306, 0, 0.7025], ["Pd", "4i", 0.468, 0, 0.2435], ["Ge", "4i", 0.3127, 0, 0.314], ["Sb", "2a", 0, 0, 0]], "relaxed_in": "r²SCAN", "starting_structure": "a calculated one from the Alexandria database"}, "values": {"filled_shells": {"Pd 4d": {"electrons_per_atom": 9.3, "centre_eV": -3.03, "lower_mark_eV": -5.1, "upper_mark_eV": -1.3}, "Ge 4s": {"electrons_per_atom": 1.4, "centre_eV": -9.53, "lower_mark_eV": -10.6, "upper_mark_eV": -2.6}, "Ge 4p": {"electrons_per_atom": 2.7, "centre_eV": -4.39, "lower_mark_eV": -6.1, "upper_mark_eV": -0.9}, "Sb 5s": {"electrons_per_atom": 1.5, "centre_eV": -10.33, "lower_mark_eV": -11.3, "upper_mark_eV": -3.7}, "Sb 5p": {"electrons_per_atom": 3.2, "centre_eV": -4.35, "lower_mark_eV": -6.2, "upper_mark_eV": -0.8}}, "states_at_the_fermi_level_per_eV_per_atom": 0.4, "mean_states_per_eV_per_atom_in_ranges_from_the_fermi_level": {"−1.5 to 0 eV": 0.77, "−0.3 to 0 eV": 0.4, "0 to 0.3 eV": 0.33, "0 to 1.5 eV": 0.3}, "shares_at_the_fermi_level_percent": {"Pd 4d": 51, "Ge 4p": 19, "Sb 5p": 11, "Ge 4s": 4, "Sb 5s": 2, "the rest": 13}, "states_at_the_fermi_level_per_eV_per_atom_of_its_element": {"Pd 4d": 0.28, "Ge 4s": 0.078, "Ge 4p": 0.42, "Sb 5s": 0.08, "Sb 5p": 0.48}}, "ground_state": {"method": "r²SCAN", "program": "our DFT code", "energy_above_hull_meV_per_atom": 13, "magnetic_order": "none"}, "notes_on_the_results": {"notes": ["Within 1.5 eV of the Fermi level the density of states, per eV and atom and averaged over about 0.1 eV, is highest (1.76) at −1.40 eV. Within 1.5 eV of the Fermi level it is lowest (0.26) at +0.55 eV."]}, "run_times": {"this_property": ["Our DFT code, r²SCAN single point with density of states (11 atoms, 486 k-points, 3,179-point k-mesh for the density of states): 66 s on 16 vCPUs (AMD EPYC)."]}}